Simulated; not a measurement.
{"formula": "Cs2CdZnF6", "space_group": "Fm-3m", "property": "spin–orbit splittings at the band edges", "method": {"name": "r²SCAN with spin–orbit coupling", "program": "dft", "known_error": "In our tests on 11 semiconductors with no atom heavier than tellurium, r²SCAN's split-off energies were typically 5% under the measured ones (in Carrier and Wei, arXiv:cond-mat/0403409), while its gaps are usually too narrow, and its spin splittings have had only one test against measurement (Sakano et al., arXiv:1205.3005)."}, "notes": ["The bands, and so the gap, were made self-consistent with spin–orbit coupling, with no atom moved.", "The crystal has an inversion, which with time reversal keeps every level twofold, so no band's spins are split.", "The remaining notes are on the crystal's structure and ground state.", "The gap of a halide in r²SCAN is typically 25 to 35% too narrow, by our tests."], "structure": {"cell": {"a": 8.674}, "sites": [["Cs", "8c", 0.25, 0.25, 0.25], ["Cd", "4a", 0, 0, 0], ["Zn", "4b", 0.5, 0.5, 0.5], ["F", "24e", 0.2613, 0, 0]], "relaxed_in": "r²SCAN", "starting_structure": "a calculated one from the Alexandria database"}, "values": {"r²SCAN_gap_without_the_coupling_eV": 4.26, "r²SCAN_gap_with_the_coupling_eV": 4.26, "valence_top_at": "Γ", "conduction_bottom_at": "Γ", "valence_spin_splitting_meV": 0, "valence_spin_splitting_coefficient_α_eV_Å": 0, "conduction_spin_splitting_meV": 0, "conduction_spin_splitting_coefficient_α_eV_Å": 0}, "ground_state": {"method": "r²SCAN", "program": "dft", "energy_above_hull_meV_per_atom": 7, "magnetic_order": "none"}, "notes_on_the_results": {"notes": ["Without the coupling, neither edge is a threefold level that lies clear of the other bands, so no split-off energy is given."]}, "run_times": {"this_property": ["r²SCAN+SOC single point with band energies (10 atoms, 4×4×4 k-mesh, with a search for the band edges over many further k-points): 7 s on 16 vCPUs (Intel Xeon)."]}}